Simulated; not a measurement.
{"formula": "NiPt3B2", "space_group": "C2/m", "property": "Bader charges", "method": {"name": "r²SCAN, with Bader's analysis of the density", "program": "our DFT code", "known_error": "In our tests on over 100 crystals, our DFT code's and VASP's mean charges of an element differed by 0.01 e in the median, and by about 0.3 e at most, in perchlorates, where our DFT code's match a calculation with all the electrons."}, "notes": ["Sites are numbered by element in the order of the structure's list, and are given only where an element's atoms differ by 0.05 e or more.", "A Bader charge is not an oxidation state: in a salt it's usually smaller, and in an alloy it also counts how the atoms share the space.", "Our own script averages the atoms' charges, and gives any maximum of the density on a bond between two like atoms of a non-metal or metalloid to those atoms.", "Electrons between the atoms, as in an electride, count as an atom's unless the density has a maximum there.", "The values leave out spin–orbit coupling."], "values": {"mean_charges_e": {"Ni": 0.26, "Pt": -0.29, "B": 0.31}, "charges_of_unlike_sites_e": {"Pt1": -0.26, "Pt2": -0.35, "Pt3": -0.28}, "mean_basin_volumes_Å3": {"Ni": 9.8, "Pt": 16.8, "B": 6.2}}, "structure": {"cell": {"a": 12.099, "b": 3.434, "c": 7.454, "beta": 110.5}, "sites": [["Ni", "4i", 0.0648, 0, 0.1689], ["Pt", "4i", 0.1685, 0, 0.533], ["Pt", "4i", 0.304, 0, 0.9149], ["Pt", "4i", 0.4499, 0, 0.2958], ["B", "4i", 0.1132, 0, 0.9064], ["B", "4i", 0.3622, 0, 0.6649]], "relaxed_in": "r²SCAN", "starting_structure": "a calculated one from the Alexandria database"}, "ground_state": {"method": "r²SCAN", "program": "our DFT code", "energy_above_hull_meV_per_atom": 11, "magnetic_order": "none"}, "run_times": {"this_property": ["Our DFT code, r²SCAN single point with Bader charges (12 atoms, 756 k-points): 19 s on 16 vCPUs (AMD EPYC)."]}}